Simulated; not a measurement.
{"film": "amorphous Ga–Zn oxide (Ga:Zn = 1:2)", "defect": "one H in an oxygen vacancy", "method": "Plane-wave PAW DFT in VASP 6.6.1, with the potentials In_d, Ga_d_GW, Zn, O and H, at 450 eV, in a periodic amorphous cell of about 72 metal atoms, made self-consistent at the one k-point (¼, ¼, ¼). Each run begins with a rough one in PBEsol, which in a charged cell gives a BRMIX warning, as it starts from neutral atoms. Every run is a single point at a structure that r²SCAN relaxed in our DFT code, in a cell that a learned potential had quenched. A defect's structure is a minimum from a search about one site. It needn't be the lowest there, nor its charge the stable one. The cell has one defect for about 100 O, and a uniform background cancels any charge. Its O are matched to the perfect film's by the least movement, which also names any vacant site, and a distance from the defect is from the nearest of that site and its H. r²SCAN and LAK are meta-GGAs, and HSE06 is a screened hybrid. A shift is a core electron's binding energy, as XPS sees it, less its element's mean in the perfect cell. An initial-state shift has no hole, and is that of the depth of r²SCAN's 1s level, for the metals too. A shift with the hole comes from the cost in total energy of taking an electron from one atom's O 1s, In 3d, Ga 2p or Zn 2p shell and out of the cell, while the valence electrons relax, without spin, and the atoms and the other core electrons are held. That cost less the 1s level's depth is set against its mean over eight O, or two atoms of that metal, drawn at random from the perfect cell, and the difference is added to the initial-state shift. A defect's cell is aligned with the perfect one on the levels of the half of the atoms that lie furthest from the defect. The atoms described are any hydroxyl's O, the nearest metal to any H on metal and, where electrons are trapped, the nearby metal or pair of metals whose spheres gain most s electrons in r²SCAN. Beside an H, those must also match the metals that hold the electrons in our DFT code. If that leaves no O or no metal, the most changed one is added, which is that within 4 Å whose 1s level the defect moves most, up or down. In, Ga and Zn count as bonded to O within 2.65, 2.35 and 2.5 Å, and to H within 2.45, 2.2 and 2.25, and H to O within 1.3.", "film's_making": "The film is modelled by 7 cubic, periodic and stoichiometric cells of 156 atoms, with no surface and no hydrogen of their own. A learned potential cooled each from a melt, at 30 K/ps from 1,900 to 700 K, at no pressure. Most compositions were cooled more slowly, but those like this one then tend to crystallise. 1 more of this film's cells was dropped for beginning to crystallise. r²SCAN relaxed the cells to zero pressure, though a cube keeps a shear stress of about 1 GPa, and aged them: it put a vacancy (neutral, and +2) or a proton at each O, or a hydride beside each metal atom, relaxed, undid that and relaxed again, and kept any form that was over 0.04 eV lower with no O–O or metal–metal bond. A wider search can still find lower ones. A sputtered or ALD film isn't made so, and its structure may differ.", "known_errors": "An initial-state shift can have the wrong sign beside a defect: in our first 450 or so defects, r²SCAN's hole added 0.4 to 1.0 eV at a hydroxyl, and took 0.3 to 1.0 eV from a metal with trapped electrons, 0.2 ± 0.1 from a hydride's metal and 0.1 ± 0.2 from an O beside a vacancy. Beside a charged defect that was alone, with no free carriers, the shifts would be roughly 0.2 eV higher for each positive charge and lower for each negative one, which can be 100% of them, and that isn't added. The few drawn atoms leave the zero of the shifts with a hole unsure by about 0.04 eV, or 8% of a shift of 0.5 eV. In five defects' cells, a cutoff of 600 eV or four k-points moved r²SCAN's shifts by at most 0.01 eV, or 2% of their mean size. Between gases, such shifts were within about 5% of those of PySCF with all electrons, though each metal had only two or three gases. No larger cell was tried, and no second code has repeated a film.", "lab_check": "Against hydroxyls' measured O 1s shifts in eight crystalline hydroxides and oxyhydroxides, r²SCAN's were 14% (0.16 eV) off on average, mostly too small, which passes our bar of 25%. LAK's and HSE06's were 12% off. In amorphous InGaZnO₄, ZnGa₂O₄ and ZnAl₂O₄, seven separations of O 1s from a metal's line, less the same in that metal's own oxide, were 92% (0.23 eV) off in r²SCAN, which misses that bar, though the sources themselves scatter by 0.1 to 0.3 eV. The shifts of metal–metal bonds in GaSe and InSe had the right sign and were 33% too small, but are too few for a test. No shift at a vacancy or a hydride was checked.", "series": "XPS shifts: single H atoms in oxygen vacancies in amorphous Ga–Zn oxide (Ga:Zn = 1:2)", "cell": {"name": "cell 6, site 126", "atoms_with_no_defect": "Ga24 Zn48 O84", "side_Å": 12.54, "film's_density_g/cm³": 5.14}, "charge": "+1", "hydrogen_is": "H on metal", "metals_about_the_vacant_site_in_the_perfect_film": "GaZn3", "atoms_within_4_Å_of_the_defect_or_described_below,_by_their_numbers_in_this_cell,_xyz_in_Å": "the vacant site: -0.04 -0.20 0.17; H 155: 0.00 0.00 0.00; Ga 13: 1.39 0.40 -0.64; Zn 62: -1.87 0.59 -0.81; Zn 63: -0.66 0.84 2.16; O 101: 2.32 -1.05 0.20; O 153: -0.66 1.81 -1.68; Zn 59: 1.02 -2.57 0.16; O 136: -2.23 1.18 0.98; O 120: -2.18 -1.28 -1.08; O 116: 0.94 -0.01 2.76; O 103: 2.14 2.01 -0.14; O 112: 1.74 0.04 -2.43; Zn 39: 0.05 0.95 -3.23; Zn 27: 2.75 -0.40 2.04; O 111: 1.00 -2.89 -1.67; O 105: -0.37 2.85 2.24; O 132: 0.76 -3.39 1.79; Zn 38: 1.35 3.17 1.25; Zn 30: -1.85 -1.87 -2.87; Zn 57: 0.91 -1.88 3.57; O 118: -2.00 0.29 3.58", "atoms": [{"line": "O 1s of atom 101", "is": "the most changed O within 4 Å", "neighbours_(and_how_many_O_each_metal_has)": "Ga at 1.91 Å (3 O), Zn at 1.94 Å (4 O), Zn at 2.00 Å (4 O), Zn at 2.00 Å (3 O)", "from_the_defect_Å": 2.5, "in_the_perfect_film": "Ga at 1.90 Å (4 O), Zn at 1.91 Å (4 O), Zn at 1.97 Å (4 O), Zn at 2.12 Å (4 O)", "moved_from_there_Å": 0.21, "initial-state_shift_in_r²SCAN_eV": 0.3, "of_which_the_change_from_the_perfect_film_eV": 0.51, "shift_with_the_hole_eV": {"r²SCAN": 0.25, "LAK": 0.23, "HSE06": 0.25}}, {"line": "Ga 2p of atom 13", "is": "the nearest metal to an H on metal", "neighbours": "O at 1.84, 1.86 and 1.91 Å; H at 1.58 Å; nearest metal Zn at 2.96 Å", "from_the_defect_Å": 1.58, "in_the_perfect_film": "O at 1.84, 1.85, 1.87 and 1.90 Å; nearest metal Zn at 2.79 Å", "moved_from_there_Å": 0.11, "initial-state_shift_in_r²SCAN_eV": 0.23, "of_which_the_change_from_the_perfect_film_eV": 0.28, "shift_with_the_hole_eV": {"r²SCAN": 0.04, "LAK": 0.05, "HSE06": 0.03}}], "other_atoms_within_4_Å": {"columns": "the atom (and its neighbours), its distance from the defect in Å, its initial-state shift in r²SCAN, and the change in that from the perfect film, in eV", "rows": ["Zn 62 (3 O and 1 H, was 4 O) 2.12 0.20 0.76", "Zn 63 (4 O, was 5 O) 2.33 0.03 0.55", "O 153 (GaZn2) 2.56 0.01 0.12", "Zn 59 (3 O, was 4 O) 2.59 0.90 0.93", "O 136 (Zn4) 2.70 -0.24 0.46", "O 120 (GaZn2) 2.71 -0.17 0.25", "O 116 (Zn4) 2.77 -0.12 0.31", "O 103 (GaZn2) 2.94 0.26 -0.03", "O 112 (GaZn3) 2.99 0.28 0.03", "Zn 39 (4 O) 3.36 0.14 0.05", "Zn 27 (4 O) 3.36 0.02 0.14", "O 111 (GaZn2) 3.41 0.22 0.30", "O 105 (Zn4) 3.64 0.10 0.09", "O 132 (Zn4) 3.66 0.21 0.30", "Zn 38 (4 O) 3.67 -0.09 0.01", "Zn 30 (4 O) 3.89 0.18 0.08", "Zn 57 (5 O) 3.90 0.02 0.04", "O 118 (GaZn3) 3.97 0.07 0.10"]}, "initial-state_shifts_in_r²SCAN_of_the_cell's_83_O": {"mean_change_from_the_perfect_film_of_the_11_within_4_Å_eV": 0.22, "greatest_eV": {"here": 0.91, "at_the_same_sites_in_the_perfect_film": 0.89}, "number_over_+0.8_eV": {"here": 1, "at_the_same_sites_in_the_perfect_film": 1}}, "rough_addition_to_the_shifts_beside_the_defect_if_it_were_alone,_with_no_background_or_free_carriers,_as_a_point_charge_in_the_film's_calculated_static_permittivity_eV": 0.25, "mean_seconds_for_one_hole_on_16_vCPUs,_with_the_last_two_starting_from_r²SCAN's_orbitals": {"the start in PBEsol": 257, "r²SCAN": 290, "LAK": 299, "HSE06": 2698}, "run_times": ["r²SCAN ground state, with core levels and field gradients, in VASP, 2 runs (156 atoms): 342 to 522 s each on 16 vCPUs (AMD EPYC).", "single points with a core hole in r²SCAN, then LAK, then HSE06, in VASP, 2 runs (156 atoms): 2,967 to 4,128 s each on 16 vCPUs (AMD EPYC, Intel Xeon).", "LAK ground state, with core levels and field gradients, in VASP (156 atoms): 633 s on 16 vCPUs (Intel Xeon).", "HSE06 ground state, with core levels and field gradients, in VASP (156 atoms): 2,469 s on 16 vCPUs (Intel Xeon)."]}